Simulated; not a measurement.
{"formula": "CsSnTaS5", "space_group": "P-1", "property": "Mössbauer parameters", "of": {"nucleus": "119Sn"}, "method": {"name": "r²SCAN+rVV10", "program": "dft", "known_error": "In our tests its isomer shifts missed 27 measured ones by 0.12 mm/s on average, and its splittings were typically a quarter off, and too large for tin(II)."}, "notes": ["The parameters are for atoms at rest. Velocities are for the γ ray of 23.87 keV. The splitting has the sign of eQVzz, for the excited level's tabulated quadrupole moment Q of −132 mb (Stone, IAEA, INDC(NDS)-0833, 2021).", "The isomer shift is against CaSnO₃ or SnO₂, from the density at the nucleus by a straight line that is fitted to the measured shifts of 27 sites. How well it ranks similar crystals hasn't been tested.", "Spin–orbit coupling is left out, which can move the gradients at and beside Sn and Ta. In our tests it moved some heavy elements' by next to nothing, and Bi's in Bi₂Se₃ by over half.", "The remaining notes are on the crystal's structure and ground state.", "The gap in r²SCAN+rVV10 is typically 20 to 30% too narrow, by our tests."], "values": {"sites": {"Sn": {"isomer_shift_mm_per_s": 1.38, "quadrupole_splitting_mm_per_s": -0.96, "Vzz_1e21_V_per_m2": 11.5, "asymmetry": 0.23, "Vzz_axis": "at 83° to its shortest bond (to S)"}}}, "structure": {"cell": {"a": 7.191, "b": 7.41, "c": 9.145, "alpha": 71.5, "beta": 77.86, "gamma": 74.22}, "sites": [["Cs", "2i", 0.085, 0.3768, 0.3102], ["Sn", "2i", 0.4809, 0.7108, 0.3632], ["Ta", "2i", 0.2575, 0.9665, 0.9944], ["S", "2i", 0.0659, 0.775, 0.9719], ["S", "2i", 0.1766, 0.8972, 0.284], ["S", "2i", 0.2657, 0.1168, 0.7108], ["S", "2i", 0.4284, 0.6241, 0.6504], ["S", "2i", 0.4328, 0.2356, 0.9966]], "relaxed_in": "r²SCAN+rVV10", "starting_structure": "a guess, made by putting other elements into a known structure and scaling its cell"}, "ground_state": {"method": "r²SCAN+rVV10", "program": "dft", "energy_above_hull_meV_per_atom": 45, "magnetic_order": "none"}, "notes_on_the_results": {"notes": ["By Löwdin's projections, Sn's valence shell holds 1.16 s and 1.98 p electrons, of which the p orbital along the axis of Vzz holds 0.63 electrons, and the two across it 0.68 each on average. These counts move charge from anions to cations, so they compare only between sites with like neighbours, and to about 0.03 electron. In our tests an imbalance of under 0.2 electron followed the gradient poorly. In a few test crystals an s electron was worth about +3.6 mm/s of shift, and a p electron −0.4."]}, "run_times": {"this_property": ["r²SCAN+rVV10 single point with electric field gradients (16 atoms, 100 k-points): 20 s on 16 vCPUs (Intel Xeon).", "r²SCAN+rVV10 single point (16 atoms, 100 k-points): 26 s on 16 vCPUs (Intel Xeon).", "Together these used 12 vCPU-minutes."]}}